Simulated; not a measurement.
{"formula": "Ca2Pt2Sb", "space_group": "C2/c", "property": "orbital make-up of the electronic states", "method": {"name": "r²SCAN, with Löwdin's projections of the states", "program": "our DFT code", "known_error": "In our tests on 61 crystals, our DFT code and VASP agreed within 0.05 eV on a centre and 1 point on a share nine times in ten, but another choice of orbitals often changes a share by 10 to 60% of itself, and typically moves a centre by 0.1 eV, or by 0.3 for an early metal's d and 0.7 for a metal's p."}, "notes": ["Our DFT code projects the states on free atoms' orbitals, made orthogonal by Löwdin's method, and our own script averages over energy, so counts and shares are approximate.", "A shell's centre is the mean energy of the middle 80% of its filled states, over all its element's atoms, and its marks are the means around their 10% and 90% points. Its count includes its share of the bonds, so a formally empty shell has one too.", "Energies are from the Fermi level, and states are counted down to −12 eV, or −17 for Sb 5s and Sb 5p. A shell may have gaps between its marks, so its centre is a mean and needn't be a level. Weight in a distant band can pull a mark far out, and the centre too.", "Densities of states are of both spins, and are converged to about 5%, except beside narrow peaks and in dips. Those at the Fermi level are averaged over about 0.1 eV, so beside a steep edge they take in its tail.", "The rest of the states lies in shells that aren't named, such as most elements' outer s, or in no orbital, as between the atoms. Most metals' empty p shells aren't projected on, so their neighbours' counts and shares take in part of that weight.", "The empty d shell of Ca is projected on for the shares, and not for the counts.", "The d shell of Ca is wide enough to take in part of the neighbours' states, so its weight at the Fermi level can be too high.", "These states are calculated without spin–orbit coupling, which would split Pt 5d and Sb 5p."], "values": {"filled_shells": {"Pt 5d": {"electrons_per_atom": 9.3, "centre_eV": -3.23, "lower_mark_eV": -4.8, "upper_mark_eV": -1.8}, "Sb 5s": {"electrons_per_atom": 1.7, "centre_eV": -9.96, "lower_mark_eV": -10.9, "upper_mark_eV": -3.4}, "Sb 5p": {"electrons_per_atom": 4.0, "centre_eV": -3.53, "lower_mark_eV": -5.9, "upper_mark_eV": -0.5}}, "states_at_the_fermi_level_per_eV_per_atom": 0.39, "mean_states_per_eV_per_atom_in_ranges_from_the_fermi_level": {"−1.5 to 0 eV": 0.39, "−0.3 to 0 eV": 0.49, "0 to 0.3 eV": 0.31, "0 to 1.5 eV": 0.38}, "shares_at_the_fermi_level_percent": {"Pt 5d": 31, "Sb 5p": 27, "Ca 3d": 24, "Sb 5s": 1, "the rest": 17}, "states_at_the_fermi_level_per_eV_per_atom_of_its_element": {"Ca 3d": 0.24, "Pt 5d": 0.3, "Sb 5s": 0.018, "Sb 5p": 0.53}}, "structure": {"cell": {"a": 9.897, "b": 5.629, "c": 8.241, "beta": 103.73}, "sites": [["Ca", "8f", 0.1509, 0.1448, 0.1528], ["Pt", "8f", 0.1334, 0.3731, 0.4909], ["Sb", "4e", 0, 0.6676, 0.25]], "relaxed_in": "r²SCAN", "starting_structure": "a calculated one, made by putting other elements into a structure from the Materials Project or the Crystallography Open Database and relaxing it with the learned potential PET-OMat"}, "ground_state": {"method": "r²SCAN", "program": "our DFT code", "energy_above_hull_meV_per_atom": 22, "magnetic_order": "none"}, "notes_on_the_results": {"notes": ["Within 1.5 eV of the Fermi level the density of states, per eV and atom and averaged over about 0.1 eV, is highest (0.63) at +0.90 eV. Within 1.5 eV of the Fermi level it is lowest (0.18) at −1.00 eV."]}, "run_times": {"this_property": ["Our DFT code, r²SCAN single point with density of states, 2 runs (10 atoms, 320 k-points, 1,568-point k-mesh for the density of states): 43 to 48 s each on 16 vCPUs (AMD EPYC).", "Of these, the runs added for the analysis of the shells (methods run: r²SCAN) used 13 vCPU-minutes.", "Of these, the runs added for the analysis of the Fermi level (methods run: r²SCAN) used 11 vCPU-minutes.", "A calculation may also rest on runs that weren't added for it."]}}